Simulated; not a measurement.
{"formula": "Mg3Ni2Ir3B", "space_group": "P-62m", "property": "Bader charges", "method": {"name": "r²SCAN, with Bader's analysis of the density", "program": "our DFT code", "known_error": "In our tests on over 100 crystals, our DFT code's and VASP's mean charges of an element differed by 0.01 e in the median, and by about 0.3 e at most, in perchlorates, where our DFT code's match a calculation with all the electrons."}, "notes": ["A Bader charge is not an oxidation state: in a salt it's usually smaller, and in an alloy it also counts how the atoms share the space.", "Our own script averages the atoms' charges, and gives any maximum of the density on a bond between two like atoms of a non-metal or metalloid to those atoms.", "Electrons between the atoms, as in an electride, count as an atom's unless the density has a maximum there.", "The values leave out spin–orbit coupling.", "The remaining notes are on the crystal's structure and ground state.", "r²SCAN can give a metal moments that are too large, or that the real one lacks, and can choose the wrong order."], "caution": "The crystal's structure or ground state is in some doubt; see the notes after the results.", "values": {"mean_charges_e": {"Mg": 1.62, "Ni": -0.69, "Ir": -1.2, "B": 0.12}, "mean_basin_volumes_Å3": {"Mg": 4.9, "Ni": 16.0, "Ir": 21.2, "B": 6.7}}, "structure": {"cell": {"a": 6.761, "c": 2.958}, "sites": [["Mg", "3f", 0.3927, 0, 0], ["Ni", "2d", "1/3", "2/3", 0.5], ["Ir", "3g", 0.7543, 0, 0.5], ["B", "1a", 0, 0, 0]], "relaxed_in": "r²SCAN", "starting_structure": "a calculated one from the Alexandria database"}, "ground_state": {"method": "r²SCAN", "program": "our DFT code", "energy_above_hull_meV_per_atom": 110, "magnetic_order": "ferromagnetic", "kind_of_order_is_decided_in_this_method": false}, "notes_on_the_results": {"notes": ["The remaining notes are on the crystal's structure and ground state.", "The magnetic order is undecided, since the lowest states are too close to rank with confidence."]}, "run_times": {"this_property": ["Our DFT code, r²SCAN single point with Bader charges (9 atoms, 1,088 k-points, spin-polarised): 3.1 min on 4 vCPUs (Intel Xeon)."]}}